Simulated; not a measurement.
{"material": "amorphous C₆₂Si₂₀N₁₀H₈ at 2.224 g/cm³", "family": "covalent amorphous films", "design": {"base": "C", "second": "N", "second_percent": 10, "third": "H", "third_percent": 8, "fourth": "Si", "fourth_percent": 20, "packing": 76}, "nominal_atomic_percent": {"C": 62.0, "H": 8.0, "N": 10.0, "Si": 20.0}, "method": "Learned potentials (NEPs) cooled 6 melts of about 106 atoms (starting temperature 4000 K) at 8.8 to 140 K/ps, at the design's density. Of several coolings of each, the amorphous one of lowest energy was annealed by the learned potential PET-MAD. The amorphous ones were 4 from NEP89. r²SCAN+rVV10 then relaxed each glass's atoms at 0 K. Springs hindered gas molecules from forming while it was hot, and where there is Si they also hinder any O from bonding to C or H. The density is an input. So fast a quench leaves far more dangling bonds than a real film has, and the composition may really crystallise or unmix. VASP then calculated the cells in r²SCAN+rVV10 at one k-point, without spin. A cell counts as relaxed if no force is over 0.15 eV/Å. A learned potential proposes how the ions follow a strain or a field, and directions in which it slides are pinned. That can leave one cell's modulus a fifth too high. The moduli are Voigt's averages, an upper bound. Neighbours are counted within 0.4 Å of the sum of their covalent radii but not across four-membered rings, and their means are over the atoms other than hydrogen. The mean bond length averages each kind of bond's median, and leaves out bonds to hydrogen. The formation energy is from the elements' crystals and molecules, whose runs had their own cutoff and k-meshes, with no correction. The electrons' responses are plain r²SCAN's. The spectrum is of independent electrons on a finer mesh, with the empty bands raised by HSE06's shift. The index is at 633 nm, from ε∞ in a finite field, with that spectrum's dispersion. A defect's absorption can pull a cell's index below √ε∞.", "check_against_measurements": {"summary": "Against measurements on deposited films, at their measured densities, this method's mean error, and its root-mean-square error in a change, were: Young's modulus 15% high and 31% (9 cases, and 4 with no value); index 31% high and 76% (10 cases, and 7 with no value); dielectric constant κ 4% low and 23% (13 cases, and 1 with no value). Over amorphous materials of all sorts, they were 1% high and 2% for 50 bond lengths, and 1% high and 13% for 53 coordination numbers. The index did no better than predicting no change. No formation energy or thermal conductivity was compared.", "properties": {"Young's modulus": {"bar": "missed, with an error in a change of 31%, against a bar of 22% and 143% for predicting no change", "least_change_taken_as_resolved": "37%"}, "dielectric constant κ": {"bar": "missed, with an error in a change of 23%, against a bar of 15% and 40% for predicting no change", "least_change_taken_as_resolved": "27%"}, "mean bond length": {"bar": "missed, with an error in a change of 2.7% among films, against a bar of 2% and 22% for predicting no change", "least_change_taken_as_resolved": "4%"}, "mean coordination number": {"bar": "missed, with an error in a change of 13% (15% among films), against a bar of 10% and 69% for predicting no change", "least_change_taken_as_resolved": "17%"}}, "failed": {"refractive index": "an error in a change of 76%, against a bar of 3.5% and 18% for predicting no change"}}, "density_g_per_cm3": {"mean": 2.224, "standard_error": 0.0, "cells": 4}, "youngs_modulus_gpa": {"mean": 178.321, "standard_error": 4.52, "cells": 4}, "mean_coordination": {"mean": 3.308, "standard_error": 0.031, "cells": 4}, "mean_bond_length_angstrom": {"mean": 1.656, "standard_error": 0.005, "cells": 4}, "formation_energy_ev_per_atom": {"mean": 0.207, "standard_error": 0.016, "cells": 4}, "pressure_gpa": {"mean": -2.175, "standard_error": 0.789, "cells": 4}, "reuss_lower_bound_on_youngs_modulus_gpa": 146.665, "neighbours": {"C": {"C": {"number": 2.38, "median_distance_angstrom": 1.44}, "H": {"number": 0.103, "median_distance_angstrom": 1.094}, "Si": {"number": 0.654, "median_distance_angstrom": 1.9}}, "H": {"C": {"number": 0.794, "median_distance_angstrom": 1.094}, "Si": {"number": 0.206, "median_distance_angstrom": 1.478}}, "N": {"C": {"number": 0.119, "median_distance_angstrom": 1.44}, "Si": {"number": 2.81, "median_distance_angstrom": 1.75}}, "Si": {"C": {"number": 2.024, "median_distance_angstrom": 1.9}, "H": {"number": 0.082, "median_distance_angstrom": 1.478}, "N": {"number": 1.388, "median_distance_angstrom": 1.75}, "Si": {"number": 0.471, "median_distance_angstrom": 2.445}}}, "notes_on_the_results": {"remarks": ["2 of the 6 melts ended with crystallites or stacked layers, and are left out.", "Cell 1 gave no response to a field. Its gap in r²SCAN is under 0.25 eV, which is too narrow for a finite field.", "Cell 2 gave no response to a field. Its gap in r²SCAN is under 0.25 eV, which is too narrow for a finite field.", "Cell 4 gave no response to a field. The electrons didn't reach self-consistency.", "HSE06's highest filled and lowest empty levels at Γ, which may be a defect's, lie 0.39, 0.28, 0.96 eV apart in the cells. It puts the six levels on each side of the gap 0.53 eV further apart, on average, than r²SCAN does."]}, "run_times": ["melt and quenches on learned NEPs in LAMMPS, and an anneal on PET-MAD-S 1.6, 6 runs (103 to 110 atoms): 3,496 to 7,760 s each on 4 vCPUs (AMD EPYC, Intel Xeon).", "r²SCAN+rVV10 relaxation in VASP, 4 runs (103 to 110 atoms): 227 to 835 s each on 16 vCPUs (AMD EPYC, Intel Xeon).", "a step, with no result, 3 runs: 49 to 2,294 s each on 16 vCPUs (AMD EPYC, Intel Xeon).", "r²SCAN+rVV10 elastic constants in VASP, 4 runs (103 to 110 atoms): 480 to 1,281 s each on 16 vCPUs (AMD EPYC, Intel Xeon).", "HSE06 levels in VASP, 3 runs (103 to 110 atoms): 98 to 148 s each on 16 vCPUs (AMD EPYC).", "r²SCAN optical spectrum in VASP, 3 runs (103 to 110 atoms): 358 to 682 s each on 16 vCPUs (AMD EPYC, Intel Xeon)."]}